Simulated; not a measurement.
{"formula": "CdGaSbTe", "space_group": "R3m", "property": "a calculation that gave no result", "of": {"calculation": "a switching path"}, "method": {"name": "a switching path, for the crystal as relaxed in r²SCAN+rVV10", "program": "The DFT code for the ground state"}, "notes": ["The remaining notes are on the crystal's structure and ground state.", "The ground state's two gaps alone don't show whether spin–orbit coupling has inverted the bands.", "Without spin–orbit coupling, a narrow gap in r²SCAN+rVV10 of a compound of Sb, Te, Hg or Tl can be too wide as well as too narrow.", "With spin–orbit coupling a gap in r²SCAN+rVV10 is usually too narrow, unless the bands are inverted, so it needn't be nearer the real one than the gap without."], "structure": {"cell": {"a": 4.419, "c": 22.231}, "sites": [["Cd", "3a", 0, 0, 0], ["Ga", "3a", 0, 0, 0.4945], ["Sb", "3a", 0, 0, 0.1249], ["Te", "3a", 0, 0, 0.6143]], "relaxed_in": "r²SCAN+rVV10", "starting_structure": "a calculated one, made by putting other elements into a structure from the Materials Project or the Crystallography Open Database and relaxing it with the learned potential PET-OMat"}, "ground_state": {"method": "r²SCAN+rVV10", "program": "dft", "energy_above_hull_meV_per_atom": 42, "magnetic_order": "none"}, "notes_on_the_results": {"notes": ["The polarisation would be the change from a reference, a non-polar structure halfway to the reversed crystal, and each one that DFT was given couldn't be relaxed, or changed too far as it relaxed. The search found only far references, which take a large shear, or a shift of over 1.2 Å for some atom or 0.56 Å as a root mean square. A real crystal may well not switch by so long a route."]}, "run_times": {"this_calculation": ["r²SCAN+rVV10 relaxation (4 atoms, 160 k-points, 16 steps): 39 s on 4 vCPUs (AMD EPYC).", "r²SCAN+rVV10 relaxation, 2 runs (4 atoms, 5 steps): 12 s (405 k-points) and 33 s (2,016 k-points) on 16 vCPUs (AMD EPYC).", "Together these used 15 vCPU-minutes."]}}